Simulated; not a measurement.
{"subject": "Diffusion of one Ag adatom on diamond(111), with one H on each top C atom", "series": ["Adatoms on diamond(111), with one H on each top C atom, in which the adatom changes"], "substrate": "The cell has C₉₆H₃₂ and one adatom, in 10.06 × 10.06 Å at 120°, and is 22.3 Å high. The slab was cut from the bulk crystal, with 3 bilayers and an H-capped back. The lowest bilayer and its H are held. Its lattice constants are r²SCAN+rVV10's. The clean slab was relaxed in each semilocal method, also from one random shake, which found nothing lower by over 0.02 eV.", "method": {"r²SCAN+rVV10": "Plane-wave PAW in the DFT code, with a cutoff of 510 eV (the middle of a smooth one), 2 × 2 k-points centred on Γ, Gaussian smearing of 0.01 eV extrapolated to zero, and a dipole correction. Spin is collinear, with a free moment. Each site and saddle is converged to 0.03 eV/Å on DFT's own forces, and each saddle's DFT curvature along its path is negative or nearly zero, unless a doubt says otherwise. Forces had an SCF tolerance of 1e-6 eV an atom, which is looser than the default. Each energy had the default, and the program's search for lower electronic states.", "rev-vdW-DF2": "Converged in the same way in the same cell, with a cutoff of 510 eV. Its points began at r²SCAN+rVV10's, and it had no search of its own for other sites or paths.", "PBEsol": "Converged in the same way in the same cell, with a cutoff of 510 eV. Its points began at r²SCAN+rVV10's, and it had no search of its own for other sites or paths.", "HSE06+D3(BJ)": "Single points on r²SCAN+rVV10's structures, at 510 eV, with the search for lower electronic states. D3 has its published weights, under which its coefficients can jump along a path, so the barriers are HSE06's without it. Only each route's highest saddle was repeated.", "search": "The learned potential PET-MAD-S v1.6.0, corrected to this case's 35 r²SCAN+rVV10 points, proposed the structures. From 6 unlike places it found 1 site and traced 1 path between sites. Exchange with the surface's atoms isn't covered. Every energy here is DFT's, but which sites a saddle joins, and the stability of each point in other directions, rest on that corrected potential. Two uncorrected potentials also relaxed starts on and between the surface's caps. DFT tried 2 proposals of theirs, which gave no site under the lowest until then. Routes that stop at a minimum beneath the surface weren't sought.", "left_out": "The energies have no zero-point or thermal part, and no spin–orbit coupling. The cell is neutral, and the surface has no defects but those named."}, "known_errors": ["Against 87 measured barriers on flat faces, mostly of metals, r²SCAN+rVV10's median error is 26% (0.08 eV), more often too high than too low, which misses our mark of 20%. Between cases that share an adatom or a substrate and differ by over 0.1 eV, it has the right order in 169 of 186 pairs, with a mean error of 47% of the mean difference. The measurements have errors too, and those of different laboratories sometimes differ severalfold. Only 9 of them aren't on metals (Ge(001), Si(001), TiO2(110), graphene), and there the median error is 31% (0.09 eV), or 26% in PBEsol.", "Against 26 measured adsorption energies of metal atoms, nearly all on metals, r²SCAN+rVV10's median error is 26% (0.53 eV; always guessing the measured median gives 15%), and it binds too strongly in 21. That misses our mark of 10%.", "A harder search from other starts, begun on another potential, was made for 19 random cases of this sort (4 slower ones, on the less symmetric faces above all, had not ended, and may do worse). It changed 1 of 18 barriers by over 0.03 eV (+0.12 eV), and 3 more had a value in only one of the searches. Rearranged structures are only met by chance, and it met one over 0.1 eV below the usual search's lowest in 4 of those cases. In one its lowest site was 0.1 eV (3%) lower.", "Thicker or wider slabs of this sort weren't tried with an adatom."], "meanings": "An adsorption energy is from the clean slab and the free atom, and is negative where the atom binds. A barrier for hopping is the highest saddle on the lowest route that was found from the adatom's lowest site to a copy of it, less that site's energy. A structure counts as rearranged, and not as a site, if an atom of the slab has left its place, or if the adatom lies over 2 Å below where it would touch the slab from above (by covalent radii). Hydrogen isn't counted in that height, and at a site the hydrogens may have turned, and one may have left its atom, by up to 4.2 Å.", "doubts": ["Some of these results are doubtful; see the notes after them."], "energies_eV": {"barrier for hopping, in the easiest direction": {"r²SCAN+rVV10": 0.006, "rev-vdW-DF2": 0.003, "PBEsol": 0.007}, "adsorption energy": {"r²SCAN+rVV10": -0.395, "rev-vdW-DF2": -0.292, "PBEsol": -0.286, "HSE06+D3(BJ)": -0.36}, "adsorption energy in a structure with a surface bond to H opened": {"r²SCAN+rVV10": 0.683, "rev-vdW-DF2": 0.886, "PBEsol": 0.767}}, "not_found": ["HSE06 has no barrier for hopping in the easiest direction, as it puts the saddle's structure 0.004 eV below the site's."], "agreement_between_methods": ["The barrier for hopping spans 0.004 eV among these 3 methods.", "The adsorption energy spans 0.109 eV among these 4 methods, or 33% of their mean size.", "The adsorption energy in a structure with a surface bond to H opened spans 0.203 eV among these 3 methods, or 26% of their mean size.", "They agree on the sign of each energy that more than one of them gives."], "rates_per_second": {"about": "At 25, 100, 250 and 400 °C, for crossing one copy of that saddle from the site that its barrier counts from, by transition-state theory with no tunnelling or recrossing. The prefactors haven't been checked against measurements, and an error of 0.1 eV in a barrier changes a rate 49-fold at 25 °C and 5.6-fold at 400 °C.", "hopping, in the easiest direction": {"prefactor": "6.2e12, 7.8e12, 1.1e13, 1.4e13 (assumed to be kT/h, so these rates may be tenfold off or more)", "note": "The barrier is under 3 kT from 25 °C in r²SCAN+rVV10, rev-vdW-DF2 and PBEsol. The motion is then no longer by separate hops, and the rate is only a scale.", "r²SCAN+rVV10": "4.9e12, 6.5e12, 9.5e12, 1.3e13", "rev-vdW-DF2": "5.5e12, 7.1e12, 1.0e13, 1.3e13", "PBEsol": "4.7e12, 6.3e12, 9.3e12, 1.2e13", "fastest_over_slowest": "1.2, 1.1, 1.1, 1.1"}}, "routes_in_r²SCAN+rVV10": {"barrier for hopping, in the easiest direction": "Routes of this height span the whole plane. On the corrected potential one of them has 1 move, of 2.5 Å, and advances by (-1.3, -2.2) Å."}, "sites_and_saddles_in_r²SCAN+rVV10": {"lowest site": {"nearest_neighbours_A": "2 H at 2.33, 1 H at 2.56, 1 H at 3.25, 2 C at 3.31, 1 C at 3.47", "height_over_the_clean_slab's_outermost_atom_A": 1.91, "most_displaced_atom_of_the_slab": "C, by 0.01 Å", "adatom's_Bader_charge_e": -0.03, "adatom's_Hirshfeld_moment_muB": 0.79, "cell's_moment_muB": 1.0, "highest_filled_and_lowest_empty_level_at_the_sampled_k_points_from_the_vacuum_eV": {"r²SCAN+rVV10": [-4.44, -3.37], "HSE06+D3(BJ)": [-4.47, -3.02]}, "atoms_around_the_adatom_A": "Ag 0.00 0.00 0.00; H 0.23 -1.31 -1.91; H -1.03 0.86 -1.91; H 1.48 0.86 -1.91; H -2.28 -1.31 -1.91; C 0.23 -1.31 -3.02; C -1.03 0.86 -3.02; C 1.49 0.86 -3.02; H 2.74 -1.31 -1.91; H 0.23 3.04 -1.91; C -1.03 -0.59 -3.50; C 1.49 -0.59 -3.50; C 0.23 1.59 -3.50; C -2.28 -1.31 -3.01; H -1.03 -3.49 -1.91; H -3.54 0.86 -1.91"}, "saddle of the hop": {"energy_over_the_lowest_site_eV": 0.006, "nearest_neighbours_A": "1 H at 2.30, 1 H at 2.33, 1 H at 2.79, 1 H at 3.03, 1 C at 3.30, 1 C at 3.32", "height_over_the_clean_slab's_outermost_atom_A": 1.94, "most_displaced_atom_of_the_slab": "C, by 0.01 Å", "adatom's_Bader_charge_e": -0.03, "adatom's_Hirshfeld_moment_muB": 0.8, "cell's_moment_muB": 1.0, "highest_filled_and_lowest_empty_level_at_the_sampled_k_points_from_the_vacuum_eV": {"r²SCAN+rVV10": [-4.43, -3.39], "HSE06+D3(BJ)": [-4.49, -3.03]}, "adatom's_rough_share_of_the_motion_along_the_path": 1.0, "atoms_around_the_adatom_A": "Ag 0.00 0.00 0.00; H 0.48 1.14 -1.94; H -0.77 -1.03 -1.94; H 1.73 -1.03 -1.94; H -2.03 1.14 -1.94; C 0.48 1.15 -3.06; C -0.78 -1.03 -3.06; C 0.48 -0.30 -3.54; C 1.74 -1.03 -3.05; H 2.99 1.15 -1.94; H 0.48 -3.21 -1.94; C -2.03 1.15 -3.04; H -0.78 3.32 -1.94; H -3.29 -1.03 -1.94; C -0.78 1.87 -3.53; C -2.04 -0.30 -3.53"}, "structure with a surface bond to H opened": {"found": "Apart from the search, by a relaxation that began with the atom inside such a bond. Here one C–H bond has gone from 1.10 to 3.97 Å, with that H 1.64 Å from the adatom. Any other method relaxed this structure.", "nearest_neighbours_A": "1 H at 1.64, 1 C at 2.33", "height_over_the_clean_slab's_outermost_atom_A": 1.14, "most_displaced_atom_of_the_slab": "H, by 2.77 Å, with its neighbours 1 Ag at 1.64 Å", "adatom's_Hirshfeld_moment_muB": 0.12, "atoms_around_the_adatom_A": "Ag 0.00 0.00 0.00; H -0.01 0.00 1.64; C -0.01 0.00 -2.33; H 2.52 0.00 -1.13; H 1.25 2.19 -1.13; H 1.26 -2.18 -1.13; H -1.26 2.19 -1.13; H -1.27 -2.18 -1.13; H -2.53 0.00 -1.13; C 1.25 0.73 -2.71; C -0.01 -1.45 -2.71; C -1.26 0.73 -2.71; C 2.51 0.00 -2.24; C 1.25 2.18 -2.24; C 1.26 -2.18 -2.24; C -1.26 2.18 -2.24; C -1.27 -2.18 -2.24; C -2.53 0.00 -2.24; C 2.51 -1.45 -2.73; C -0.01 2.91 -2.73; C -2.52 -1.45 -2.73"}}, "clean_surface": {"band_edges_on_a_Γ_centred_3x3_mesh_from_the_vacuum_eV": {"r²SCAN+rVV10": [-3.81, -0.71], "HSE06+D3(BJ)": [-4.24, -0.72]}, "the_same_at_the_k_points_of_the_adatom's_runs,_which_can_miss_the_edges": {"r²SCAN+rVV10": [-3.81, -0.7], "HSE06+D3(BJ)": [-4.24, -0.72]}}, "free_atom": {"moment_muB": {"r²SCAN+rVV10": 1.0, "rev-vdW-DF2": 1.0, "PBEsol": 1.0, "HSE06+D3(BJ)": 1.0}}, "notes_on_the_results": {"doubts": ["The search's lowest site opens no bond of the surface's caps. A separate start, with the atom inside one of the surface's bonds to H, ended with one C–H bond open, 1.08 eV higher in r²SCAN+rVV10. That is only a local minimum, and other such structures, which can be far lower, weren't sought.", "A barrier this small isn't resolved, and says only that the surface is flat to within about 0.01 eV.", "The search in r²SCAN+rVV10 ended with a site or path that DFT hadn't converged and that might change a barrier."]}, "run_times": ["r²SCAN+rVV10 relaxation of a clean slab (128 atoms): 45 s on 16 vCPUs (AMD EPYC).", "search for sites and paths on the learned potential PET-MAD-S v1.6.0 (129 atoms): 120 s on 16 vCPUs (AMD EPYC).", "r²SCAN+rVV10 single points that steer the search in the DFT code, 5 runs (129 atoms): 32 to 161 s each on 16 vCPUs (Intel Xeon).", "search for sites and paths on the learned potential PET-MAD-S v1.6.0, corrected to the DFT points so far, 4 runs (129 atoms): 116 to 332 s each on 16 vCPUs (AMD EPYC, Intel Xeon).", "r²SCAN+rVV10 points that settle a minimum, and its search for lower states, in the DFT code, 3 runs (129 atoms): 168 to 463 s each on 16 vCPUs (AMD EPYC, Intel Xeon).", "r²SCAN+rVV10 points that settle a saddle, and its search for lower states, in the DFT code, 4 runs (129 atoms): 192 to 451 s each on 16 vCPUs (AMD EPYC, Intel Xeon).", "search for sites between the caps, on the learned potential PET-MAD-S v1.6.0 (129 atoms): 88 s on 16 vCPUs (AMD EPYC).", "search for sites between the caps, on the learned potential PET-OMat-S v1.0.0 (129 atoms): 88 s on 16 vCPUs (AMD EPYC).", "r²SCAN+rVV10 single point of a clean slab, with the search for lower states, in the DFT code (128 atoms): 45 s on 16 vCPUs (AMD EPYC).", "r²SCAN+rVV10 states of a free atom in the DFT code (1 atoms): 31 s on 8 vCPUs (AMD EPYC).", "r²SCAN+rVV10 single point of a clean slab, for its band edges, in the DFT code (128 atoms): 9 s on one H200.", "r²SCAN+rVV10 points that settle a minimum, and its search for lower states, in the DFT code (129 atoms): 85 s on one H100.", "rev-vdW-DF2 relaxation of a clean slab, 2 runs (128 atoms): 20 to 63 s each on 16 vCPUs (AMD EPYC).", "rev-vdW-DF2 points that settle a minimum, and its search for lower states, in the DFT code (129 atoms): 29 s on one H100.", "PBEsol relaxation of a clean slab, 2 runs (128 atoms): 10 to 36 s each on 16 vCPUs (AMD EPYC).", "PBEsol points that settle a minimum, and its search for lower states, in the DFT code (129 atoms): 32 s on one H100.", "r²SCAN+rVV10 single points for the adatom's vibrations in the DFT code, 2 runs (129 atoms): 184 to 239 s each on 16 vCPUs (AMD EPYC 9755, Intel Xeon).", "rev-vdW-DF2 single point of a clean slab, with the search for lower states, in the DFT code (128 atoms): 54 s on 16 vCPUs (AMD EPYC).", "rev-vdW-DF2 states of a free atom in the DFT code (1 atoms): 23 s on 8 vCPUs (AMD EPYC).", "rev-vdW-DF2 points that settle a minimum, and its search for lower states, in the DFT code (129 atoms): 133 s on 16 vCPUs (AMD EPYC).", "rev-vdW-DF2 points that settle a saddle, and its search for lower states, in the DFT code (129 atoms): 465 s on 16 vCPUs (Intel Xeon).", "PBEsol single point of a clean slab, with the search for lower states, in the DFT code (128 atoms): 37 s on 16 vCPUs (AMD EPYC).", "PBEsol states of a free atom in the DFT code (1 atoms): 12 s on 8 vCPUs (AMD EPYC).", "PBEsol points that settle a minimum, and its search for lower states, in the DFT code (129 atoms): 62 s on 16 vCPUs (AMD EPYC).", "PBEsol points that settle a saddle, and its search for lower states, in the DFT code (129 atoms): 90 s on 16 vCPUs (AMD EPYC).", "HSE06+D3(BJ) single point of a clean slab, with the search for lower states, in the DFT code (128 atoms): 29 s on one H200.", "HSE06+D3(BJ) states of a free atom in the DFT code (1 atoms): 24 s on 8 vCPUs (AMD EPYC).", "HSE06+D3(BJ) single point of a clean slab, for its band edges, in the DFT code (128 atoms): 12 s on one H200.", "HSE06+D3(BJ) single points, with the search for lower states, in the DFT code (129 atoms): 42 s on one H100."]}